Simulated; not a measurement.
{"formula": "C8H5F3N2", "space_group": "P3_2", "property": "refractive index and optical absorption", "method": {"name": "r²SCAN+rVV10 by independent particles, moved to HSE06's gap, without excitons, local fields, phonons or spin–orbit coupling", "program": "dft", "known_error": "In our tests on three crystals of molecules or rare-gas atoms the refractive index was 6 to 9% too high, partly because their relaxed cells are denser than the measured ones."}, "notes": ["Local fields, which are strong in a molecule or a molecular ion, would lower the index most along its bonds, and can halve the birefringence.", "The onsets rest on HSE06's gap, which is too narrow in such crystals, and leave out excitons, which lower a real edge and so take back much of that error, or reverse it. In our two tests, that gap lay 0.3 and 0.4 eV above the measured edge of absorption.", "The remaining notes are on the crystal's structure and ground state.", "In a crystal of molecules, the gap in r²SCAN+rVV10 was typically 35 to 45% narrower than by G₀W₀ in our tests."], "structure": {"cell": {"a": 12.37, "c": 4.175}, "sites": [["C", "3a", -0.0033, 0.4371, 0], ["C", "3a", 0.0817, 0.298, 0.066], ["C", "3a", 0.0966, 0.524, 0.1767], ["C", "3a", 0.1823, 0.3856, 0.2486], ["C", "3a", 0.1875, 0.4982, 0.301], ["C", "3a", 0.3037, 0.0948, 0.1183], ["C", "3a", 0.3329, 0.0115, 0.2774], ["C", "3a", 0.3886, 0.2164, 0.9628], ["H", "3a", 0.0357, 0.9031, 0.3534], ["H", "3a", 0.1053, 0.6139, 0.2264], ["H", "3a", 0.114, 0.7484, 0.6794], ["H", "3a", 0.2626, 0.5683, 0.4458], ["H", "3a", 0.5303, 0.0736, 0.2425], ["N", "3a", 0.05, 0.1806, 0.9736], ["N", "3a", 0.1828, 0.0564, 0.1388], ["F", "3a", 0.3254, 0.2507, 0.7624], ["F", "3a", 0.4461, 0.3104, 0.1768], ["F", "3a", 0.4799, 0.2136, 0.7964]], "relaxed_in": "r²SCAN+rVV10", "starting_structure": "a measured one from the Crystallography Open Database"}, "values": {"refractive_index_at_long_wavelengths": 1.74, "electronic_permittivity": 3.02, "refractive_index_at_589_nm": 1.79, "refractive_index_at_589_nm_by_polarisation": {"across c": 1.87, "along c": 1.63}, "birefringence_at_long_wavelengths": 0.21, "birefringence_at_589_nm": 0.237, "abbe_number": 18, "onset_of_direct_absorption_at_1_per_μm_eV": 4.17, "onset_above_band_gap_eV": 0.0, "onset_of_direct_absorption_at_10_per_μm_eV": 4.19, "direct_absorption_at_589_nm_per_μm": 0, "efficiency_of_an_ideal_solar_cell_0.5_μm_thick_by_direct_absorption_percent": 0.0}, "ground_state": {"method": "r²SCAN+rVV10", "program": "dft", "energy_above_hull_meV_per_atom": 294, "magnetic_order": "none"}, "notes_on_the_results": {"notes": ["Every transition is moved up by 0.74 eV, which makes the least direct gap 4.17 eV, as in HSE06. That is also its band gap.", "The transition across r²SCAN+rVV10's least direct gap, at M, is allowed: its Kane energy 2|p|²/m is 1.09 eV, as a mean over polarisations (0.93 across c and 1.4 along c). That is summed over the 3 transitions within about 0.03 eV of the lowest. Another strong transition lies only 0.09 eV higher, and isn't counted.", "Up to 11 eV, the mean ε₂, smoothed by 0.1 eV, has 5 peaks, of which the lowest in energy and the most prominent are 2.9 at 4.6 eV, 7.6 at 5.2 eV, 4.6 at 6.0 eV and 3.0 at 8.1 eV.", "The remaining notes are on the crystal's structure and ground state.", "Its volume ends 7% smaller than in the measured structure from which it began. The calculation leaves out thermal and zero-point expansion."]}, "run_times": {"this_property": ["HSE06 single point with band energies (54 atoms, 20 k-points, bands at 2 k-points): 58 s on 16 vCPUs (AMD EPYC).", "r²SCAN+rVV10 single point with independent-particle optics (54 atoms, 36 k-points, 235 bands, k·p interpolation between the k-points): 39 s on 16 vCPUs (AMD EPYC).", "r²SCAN+rVV10 single point with independent-particle optics (54 atoms, 36 k-points, 1 k-point for the optics, 77 empty bands): 35 s on 16 vCPUs (AMD EPYC).", "Together these used 35 vCPU-minutes."]}}